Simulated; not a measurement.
{"formula": "YBO3", "space_group": "Pnma", "property": "electric field gradients and quadrupole couplings", "method": {"name": "r²SCAN", "program": "dft", "known_error": "In our tests on 74 crystals, 83 quadrupole couplings of various elements lay typically 10% from the measured ones, and within 25% four times in five, though small ones can be far off."}, "notes": ["The gradients are for atoms at rest. Vzz is the tensor's principal value of largest size. A coupling is the size of eQVzz/h, for the isotope's tabulated quadrupole moment Q (Stone, IAEA, INDC(NDS)-0833, 2021). A site's number counts its element's sites in the structure's order.", "The remaining notes are on the crystal's structure and ground state.", "The gap in r²SCAN is typically 20 to 30% too narrow, by our tests."], "caution": "Some of these results are doubtful; see the notes after them.", "values": {"sites": {"Y": {"Vzz_1e21_V_per_m2": 9.89, "asymmetry": 0.27}, "B": {"Vzz_1e21_V_per_m2": 2.78, "asymmetry": 0.06, "Vzz_axis": "at 90° to its shortest bond (to O)", "isotope": "11B", "quadrupole_coupling_size_MHz": 2.73, "highest_NQR_line_MHz": 1.37}, "O1": {"Vzz_1e21_V_per_m2": -4.6, "asymmetry": 0.99, "isotope": "17O", "quadrupole_coupling_size_MHz": 2.85, "highest_NQR_line_MHz": 0.754}, "O2": {"Vzz_1e21_V_per_m2": -5.68, "asymmetry": 0.91, "isotope": "17O", "quadrupole_coupling_size_MHz": 3.52, "highest_NQR_line_MHz": 0.944}}}, "structure": {"cell": {"a": 6.447, "b": 8.387, "c": 4.44}, "sites": [["Y", "4a", 0, 0, 0], ["B", "4c", 0.1322, 0.25, 0.4711], ["O", "4c", 0.0322, 0.25, 0.1991], ["O", "8d", 0.1806, 0.1059, 0.6046]], "relaxed_in": "r²SCAN", "starting_structure": "a calculated one from the Materials Project"}, "ground_state": {"method": "r²SCAN", "program": "dft", "energy_above_hull_meV_per_atom": 44, "magnetic_order": "none"}, "notes_on_the_results": {"notes": ["Among the atoms of B, Vzz lies along 2 different directions.", "By Löwdin's projections, B's p orbital along the axis of Vzz holds 0.52 electrons, and the two across it 0.64 each on average. These counts move charge from anions to cations, so they compare only between sites with like neighbours, and to about 0.03 electron. In our tests an imbalance of under 0.2 electron followed the gradient poorly.", "Where the asymmetry is near 1, Vzz's sign and axis say little.", "The remaining notes are on the crystal's structure and ground state.", "The crystal lies 44 meV per atom above another structure of this formula, one from the Materials Project in space group Cmcm."]}, "run_times": {"this_property": ["r²SCAN single point with electric field gradients (20 atoms, 144 k-points): 22 s on 4 vCPUs (Intel Xeon).", "r²SCAN single point (20 atoms, 144 k-points): 36 s on 4 vCPUs (Intel Xeon).", "Together these used 3.9 vCPU-minutes."]}}